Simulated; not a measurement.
{"subject": "Segregation of H to the coincidence interface of Mo(110) with two sheets of graphene", "series": ["Guests at the coincidence interface of Mo(110) with two sheets of graphene, in which the guest changes", "H at the interfaces of Mo (bcc), in which the other material or the faces that meet changes"], "method": "Plane-wave PAW r²SCAN+rVV10, at a cutoff of 510 eV, with no spin–orbit coupling, zero-point energy or entropy. The periodic cell has 184 sites and one guest for every 1.12 nm² of the interface, 10.4 Å from its images. Its size is fixed, and its second interface, whose atoms are held, is 13.3 Å away across the Mo. The learned potential PET-MAD proposed forms at the interface from 152 starts. r²SCAN+rVV10 relaxed 7 of those forms, mostly the likeliest to be lowest. The perfect crystal, in a cell of 128 sites, was searched likewise. The starts had the guest both on sites and in holes, and an atom that it replaces goes to the perfect crystal. A guest beside a vacancy wasn't tried, and a large one may lie lower there. Nor was it tried on the sites of the C or inside that, where it may lie lower. Relaxations ran to 0.015 eV/Å, looser than the program's default, on 4 k-points with a Gaussian smearing of 0.25 eV. Each energy is a single point on 28 k-points, at a smearing of 0.15 eV, with a search for lower electronic states, extrapolated to no smearing. In those the program solves a few k-points and interpolates to the rest, which isn't its default, and the search's trials take a coarser mesh. The other cells' meshes are about as dense. The other methods are such single points on r²SCAN+rVV10's lowest structures, scaled to their own volume of Mo: rev-vdW-DF2 (480 eV, lengths × 1.0015) and RPBE+D4 (480 eV, lengths × 0.9959). Neighbours are an element's atoms up to 1.25 times as far as its nearest. A segregation energy is a form's energy less that of the guest's lowest form in the perfect crystal, so a negative one means that the interface binds it. Whether the guest would dissolve or precipitate isn't tested.", "known_errors": "In our tests on 6 cases at interfaces, twice the area moved the lowest segregation energy by 0.04 eV on average (8% of the mean size, and at most 0.11 eV), and the change in the work of separation by 0.07 eV on average (8% of the mean size, and at most 0.18 eV). Harder searches on other potentials found a form over 0.05 eV lower, in the bulk or at the interface, in none of 20 random cases, and on the faces in 4 of 20. None of those tests had a compound wire or SiO2. ", "lab_check": "Too few measurements could be compared to pass or fail our segregation energies at interfaces. Against the only one, a loosely measured enthalpy at Al's interface with Al₂O₃, r²SCAN bound the guest too weakly, by 57% of the measured size.", "clean_interface": {"method": "r²SCAN+rVV10", "surface_cells_of_wire_and_partner": [16, 22], "angle_between_their_shortest_lattice_vectors_deg": 6.2, "wire_strain_percent": 0, "partner_principal_strains_percent": [-0.1, -2.6], "wire_thickness_A": 13.3, "partner_thickness_A": 5.9, "wire_atoms_in_a_full_layer": 16, "wire_atoms_added_at_the_interface": 0, "wires_outer_layers": [{"atoms": 16, "spacing_from_the_partners_first_layer_A": 2.43}], "pairs_across_the_interface": {"Mo-C": {"shortest_A": 2.25, "within_2.76_A": {"pairs_per_nm2": 33.1, "mean_A": 2.51}}}, "work_of_separation_J_m2": 0.99, "work_of_parting_one_layer_within_the_wire_J_m2": 6.68, "found_by": "learned potentials' searches over translations and the number of the wire's atoms, with the lowest forms relaxed in r²SCAN+rVV10. The orientation and termination were chosen, and the interface was kept sharp."}, "doubts": ["Some of these results are doubtful; see the notes after them."], "in_the_perfect_crystal": [{"form": "interstitial", "r²SCAN+rVV10": {"nearest_site_of_the_clean_cell_A": 1.76, "guest_to_neighbours_A": {"Mo": [1.83, 1.83, 1.83, 1.83]}, "guest_Voronoi_volume_A3": 8.7, "largest_move_of_the_host_A": 0.07, "guest_Bader_charge_e": -0.55}}], "at_the_interface": [{"form": "interstitial, 0.4 Å from the plane", "such_places_per_nm2": 0.89, "r²SCAN+rVV10": {"nearest_site_of_the_clean_cell_A": 1.81, "guest_to_neighbours_A": {"Mo": [1.88, 1.91, 1.91], "C": [2.31, 2.49, 2.57, 2.68, 2.82]}, "guest_Voronoi_volume_A3": 10.3, "largest_move_of_the_host_A": 0.19, "guest_Bader_charge_e": -0.47, "segregation_energy_eV": -1.04}}, {"form": "interstitial, 0.4 Å from the plane", "such_places_per_nm2": 0.89, "r²SCAN+rVV10": {"nearest_site_of_the_clean_cell_A": 1.79, "guest_to_neighbours_A": {"Mo": [1.87, 1.89, 1.91], "C": [2.3, 2.45, 2.5, 2.71, 2.78, 2.88]}, "guest_Voronoi_volume_A3": 10.1, "largest_move_of_the_host_A": 0.14, "guest_Bader_charge_e": -0.47, "segregation_energy_eV": -0.99}}, {"form": "interstitial, 0.4 Å from the plane", "such_places_per_nm2": 0.89, "r²SCAN+rVV10": {"nearest_site_of_the_clean_cell_A": 1.78, "guest_to_neighbours_A": {"Mo": [1.87, 1.89, 1.9], "C": [2.3, 2.37, 2.58, 2.75, 2.77, 2.82]}, "guest_Voronoi_volume_A3": 10.0, "largest_move_of_the_host_A": 0.24, "guest_Bader_charge_e": -0.47, "segregation_energy_eV": -0.96}}, {"form": "interstitial, 0.4 Å from the plane", "such_places_per_nm2": 0.89, "r²SCAN+rVV10": {"nearest_site_of_the_clean_cell_A": 1.79, "guest_to_neighbours_A": {"Mo": [1.87, 1.9, 1.91], "C": [2.29, 2.4, 2.61, 2.69, 2.76]}, "guest_Voronoi_volume_A3": 10.1, "largest_move_of_the_host_A": 0.39, "guest_Bader_charge_e": -0.47, "segregation_energy_eV": -0.88}}, {"form": "interstitial, 0.5 Å from the plane", "such_places_per_nm2": 0.89, "r²SCAN+rVV10": {"nearest_site_of_the_clean_cell_A": 1.75, "guest_to_neighbours_A": {"Mo": [1.86, 1.88, 1.9], "C": [2.29, 2.31, 2.56, 2.71, 2.75, 2.81]}, "guest_Voronoi_volume_A3": 9.7, "largest_move_of_the_host_A": 0.36, "guest_Bader_charge_e": -0.47, "segregation_energy_eV": -0.85}}], "lowest_form": {"segregation_energy_eV": {"r²SCAN+rVV10": -1.04, "rev-vdW-DF2": -1.0, "RPBE+D4": -0.81}, "agreement": "The methods agree on the sign. In r²SCAN+rVV10, rev-vdW-DF2 and RPBE+D4 the interface binds the guest. They span 0.23 eV, or 22% of the largest."}, "cohesion": {"method": "The cell is parted between its two materials by 13 Å of vacuum, with a dipole correction, and relaxed. The change in the work of separation is the guest's energy on the faces less that in its lowest form at the interface (Rice and Wang's measure), so a positive one strengthens it and a negative one embrittles it. This is ideal brittle parting, with no plasticity, and it matters only as far as the guest gathers there. r²SCAN+rVV10 relaxed 5 of the potential's forms on the faces. The two materials stay joined at the cell's second interface.", "lab_check": "This sort missed its lab check, of the sign of a guest's effect on adhesion. With the guest in the lowest form that counted on either face, r²SCAN (in some cases r²SCAN+rVV10) had the right sign in 12 of 13 cases where it lowers a measured adhesion, and in 6 of 11 where it raises one (3 of 11 before we found values on oxides' faces unsound, and stopped counting them). With the guest kept on the wire's face those were 9 of 13 and 9 of 11. Most of the measurements are loose, and a bare face can be far more reactive than a real one.", "doubts": ["Some of these results are doubtful; see the notes after them."], "with_the_guest_on_the_face_of_the_wire": {"form": "added, 1.1 Å beyond the outermost plane of the face of Mo", "r²SCAN+rVV10": {"guest_to_neighbours_A": {"Mo": [1.93, 2.02, 2.03]}, "largest_move_of_the_host_A": 0.14, "guest_Bader_charge_e": -0.5, "change_in_work_function_eV": 0.01, "segregation_energy_eV": -1.42}, "change_in_work_of_separation_eV_per_guest": {"r²SCAN+rVV10": -0.38, "rev-vdW-DF2": -0.34, "RPBE+D4": -0.36}, "at_this_coverage": {"r²SCAN+rVV10": {"J_m2": -0.05, "percent_of_the_clean_work": -5.5}}, "agreement": "The methods agree on the sign. In r²SCAN+rVV10, rev-vdW-DF2 and RPBE+D4 it lowers the work of separation of the interface. They span 0.04 eV, or 11% of the largest."}, "with_the_guest_on_the_face_of_the_other_material": {"form": "added, 1.6 Å beyond the outermost plane of the face of C", "r²SCAN+rVV10": {"guest_to_neighbours_A": {"C": [1.12]}, "largest_move_of_the_host_A": 0.51, "guest_Bader_charge_e": 0.02, "change_in_work_function_eV": 0.11, "segregation_energy_eV": 0.68}, "change_in_work_of_separation_eV_per_guest": {"r²SCAN+rVV10": 1.72, "rev-vdW-DF2": 1.6, "RPBE+D4": 1.78}, "at_this_coverage": {"r²SCAN+rVV10": {"J_m2": 0.25, "percent_of_the_clean_work": 24.9}}, "agreement": "The methods agree on the sign. In r²SCAN+rVV10, rev-vdW-DF2 and RPBE+D4 it raises the work of this parting, which isn't the easiest. They span 0.18 eV, or 10% of the largest."}, "notes_on_the_results": {"doubts": ["The host's moves on the faces count from a stored cell, which moves by up to 0.2 Å with no guest.", "In RPBE+D4, on the faces, the program questioned a state or an energy (dispersion_reference_change)."]}}, "structure": {"about": "The lowest form at the interface, relaxed in r²SCAN+rVV10, in Å, from the guest outwards. The interface is normal to z.", "cell": [[1.815, 10.267, 0.0], [-9.982, 5.133, 0.0], [1.536, -0.864, 19.158]], "atoms": "H 0.00 0.00 0.00; Mo -1.34 0.98 -0.89; Mo -0.40 -1.66 -0.85; Mo 1.45 0.99 -0.76; C -0.09 -0.07 2.30; C 0.30 1.26 2.13; C 0.89 -1.08 2.16; C -1.48 -0.37 2.21; C 1.64 1.54 1.70; Mo 2.34 -1.62 -0.78; C 2.23 -0.79 1.80; Mo 0.52 -0.34 -2.97; C 2.62 0.55 1.59; C -0.67 2.26 2.06; C -1.86 -1.69 1.94; C -2.44 0.63 1.99; C 0.49 -2.41 2.08; C -2.04 1.96 1.99; C -0.89 -2.70 1.97; Mo -3.10 -1.62 -0.81; Mo 0.52 3.51 -0.75; Mo -2.20 -0.31 -2.99; Mo -0.41 2.24 -2.96; C 2.04 2.87 1.48; C -0.27 3.56 1.72; C 3.21 -1.77 1.59; C -3.19 -1.99 1.53; C 1.44 -3.40 1.81; C -3.79 0.34 1.61; Mo -4.00 0.95 -0.82; Mo -2.20 3.55 -0.76; Mo 0.51 -4.22 -0.77; C 4.01 0.86 1.39; C 1.08 3.89 1.58; Mo 4.15 0.94 -0.86; Mo -1.28 -2.90 -2.98; Mo 2.31 2.23 -2.99; Mo 1.43 -2.90 -2.97; Mo 3.22 -0.34 -2.99; C 2.81 -3.11 1.60; C -2.99 2.95 1.65; C -1.28 -4.01 1.67; C -4.18 -1.00 1.42; Mo -2.23 -4.15 -0.79; Mo 3.27 3.48 -0.85; C 3.42 3.20 1.41; Mo -3.14 2.26 -3.00; C -1.23 4.58 1.55; C 4.61 -1.48 1.43; C 4.41 2.19 1.27; C -3.60 -3.33 1.35; C 1.04 -4.72 1.62; C -4.78 1.32 1.48; C 5.01 -0.14 1.30; C -2.60 4.28 1.53; C -0.46 -0.09 5.22; C -0.32 -5.03 1.61; C 0.94 0.20 5.22; Mo 3.23 -4.14 -0.82; C -4.38 2.66 1.49; Mo 5.06 -1.61 -0.84; C -1.45 0.91 5.11; C -0.86 -1.43 5.16; Mo -1.30 0.96 -5.20; Mo -0.39 -1.61 -5.21; Mo 1.42 0.96 -5.21; C 1.34 1.53 5.12; C 1.93 -0.80 5.11; C -1.05 2.24 5.11; Mo -4.92 -0.31 -3.01; C 0.14 -2.43 5.24; Mo -4.00 -2.88 -3.01; C 3.80 -4.11 1.43; C 1.53 -2.13 5.15; C 0.34 2.54 5.18; Mo -1.30 4.80 -2.96; Mo 1.42 4.81 -2.95; C -2.25 -1.74 5.09; Mo 4.14 -2.89 -2.99; C -2.83 0.60 5.11; Mo 2.33 -1.61 -5.21; C -3.24 -0.75 4.96; C 2.73 1.84 5.00; C 3.31 -0.49 5.06; C -0.82 5.92 1.50; C 3.71 0.85 4.88; C 2.00 -5.73 1.38; C -2.02 3.25 4.92; Mo -3.11 -1.61 -5.21; Mo 5.05 2.24 -3.04; Mo 0.51 3.53 -5.20; C -0.26 -3.77 5.13; C -2.65 -3.08 4.92; C 2.51 -3.14 4.96; C 0.74 3.87 5.09; C -3.80 1.61 4.96; C 5.81 2.49 1.26; C -3.57 5.29 1.35; C 3.40 -5.44 1.31; C -4.58 -1.04 4.60; C 3.13 3.18 4.85; C -3.39 2.95 4.88; Mo 2.32 -5.45 -3.01; Mo -4.03 0.97 -5.22; Mo -2.20 3.52 -5.21; C -1.66 -4.06 5.04; Mo 0.51 -4.17 -5.21; C 4.28 -1.50 4.94; Mo 4.14 0.96 -5.22; C -1.63 4.58 4.81; C 2.14 4.17 5.02; C 5.05 1.15 4.51; C 3.87 -2.84 4.93; C -4.00 -3.37 4.55; C 2.11 -4.47 4.86; Mo -3.14 6.14 -0.87; Mo -4.02 4.81 -3.02; C 0.73 -4.76 5.05; C -0.25 4.87 5.01; Mo -2.20 -4.18 -5.20; C -4.97 -2.37 4.38; Mo 3.23 3.53 -5.21; C 5.44 2.47 4.34; Mo 3.24 -4.17 -5.22; Mo 0.52 -0.33 -7.43; C -3.17 6.62 1.36; C 5.63 -1.17 4.77; Mo -0.67 -1.22 7.40; Mo 1.14 1.40 7.38; C -2.58 5.57 4.53; Mo -1.55 1.34 7.37; Mo 2.02 -1.16 7.37; Mo -2.21 -0.32 -7.42; C 3.07 -5.47 4.57; Mo -0.39 2.24 -7.43; C 4.83 -3.86 4.83; C 4.40 -6.45 1.35; Mo 4.15 -6.70 -0.88; C -3.96 5.28 4.49; Mo -5.84 -1.61 -5.22; Mo -4.94 3.53 -5.22; Mo -1.30 -2.89 -7.43; Mo 1.42 -2.90 -7.44; Mo 2.33 2.24 -7.44; Mo 3.24 -0.33 -7.45; Mo -3.41 -1.17 7.31; C 4.44 -5.17 4.57; Mo 0.23 -3.78 7.37; Mo 0.23 3.95 7.36; Mo 3.88 1.35 7.29; Mo -3.12 2.25 -7.43; Mo -4.29 1.37 7.29; C 2.66 -6.79 4.51; Mo -3.11 6.09 -5.22; Mo -2.52 -3.74 7.33; Mo -2.49 3.92 7.29; Mo 2.96 -3.73 7.30; Mo 4.76 -1.18 7.28; Mo 2.98 3.92 7.31; Mo -4.02 -2.90 -7.43; Mo -4.94 -0.32 -7.44; Mo -1.30 4.80 -7.43; Mo 1.42 4.81 -7.43; Mo 4.14 -2.89 -7.44; Mo 5.05 2.24 -7.44; Mo 2.33 -5.46 -7.44; Mo 0.24 0.09 9.55; Mo -4.03 4.81 -7.44; Mo -2.51 0.09 9.51; Mo -0.67 2.66 9.53; Mo 1.15 -2.47 9.54; Mo 2.98 0.10 9.50; Mo -1.60 -2.49 9.52; Mo 2.07 2.67 9.50; Mo -3.39 6.52 7.36; Mo -3.40 2.67 9.46; Mo 3.87 -6.32 7.36; Mo 3.87 -2.48 9.47; Mo -4.31 -2.49 9.49; Mo -0.67 -5.04 9.51; Mo 2.04 -5.03 9.50; Mo 4.77 2.67 9.48; Mo -1.58 5.22 9.50; Mo 5.69 0.10 9.47; Mo 4.75 -5.04 9.47"}, "notes_on_the_results": {"doubts": ["In RPBE+D4, at the interface, the program questioned a state or an energy (dispersion_reference_change)."]}, "run_times": ["r²SCAN+rVV10 stresses of the perfect crystal, for its lattice, in the DFT code (1 atoms): 11 s on 16 vCPUs (AMD EPYC).", "relaxations with the learned potential PET-MAD, which propose the guest's sites, 4 runs (128 to 184 atoms): 66 to 645 s each on 16 vCPUs (AMD EPYC, Intel Xeon).", "r²SCAN+rVV10 relaxation, 6 runs (128 to 184 atoms): 280 to 2,147 s each on 8 vCPUs (AMD EPYC, Intel Xeon).", "r²SCAN+rVV10 single point, with a search for lower electronic states, in the DFT code, 2 runs (128 to 129 atoms): 31 to 37 s each on one H200.", "rev-vdW-DF2 stresses of the perfect crystal, for its lattice, in the DFT code (1 atoms): 12 s on 16 vCPUs (AMD EPYC).", "rev-vdW-DF2 single point, with a search for lower electronic states, in the DFT code (129 atoms): 156 s on 16 vCPUs (AMD EPYC).", "rev-vdW-DF2 single point, with a search for lower electronic states, in the DFT code (128 atoms): 15 s on one H200.", "RPBE+D4 stresses of the perfect crystal, for its lattice, in the DFT code (1 atoms): 9 s on 16 vCPUs (AMD EPYC).", "RPBE+D4 single point, with a search for lower electronic states, in the DFT code (129 atoms): 325 s on 16 vCPUs (Intel Xeon).", "RPBE+D4 single point, with a search for lower electronic states, in the DFT code (128 atoms): 40 s on one H200.", "r²SCAN+rVV10 relaxation, 18 runs (184 to 185 atoms): 14 to 82 s each on one H100.", "r²SCAN+rVV10 single point, with a search for lower electronic states, in the DFT code, 9 runs (184 to 185 atoms): 37 to 123 s each on one H100.", "r²SCAN+rVV10 relaxation (184 atoms): 1,863 s on 16 vCPUs (Intel Xeon).", "rev-vdW-DF2 single point, with a search for lower electronic states, in the DFT code, 5 runs (184 to 185 atoms): 31 to 44 s each on one H100.", "RPBE+D4 single point, with a search for lower electronic states, in the DFT code, 5 runs (184 to 185 atoms): 24 to 39 s each on one H100."]}